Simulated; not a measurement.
{"formula": "Li3PrSb2", "space_group": "P-3m1", "property": "plasma frequency and Fermi velocity", "method": {"name": "r²SCAN", "program": "Our DFT code and BoltzTraP2 26.3.1", "known_error": "In our tests on 28 metals, its plasma frequencies missed the measured ones by 13% in the median and were mostly too high, most of all in the magnets Fe and FeSn, at 1.7 and 2.6 times the measured."}, "notes": ["The remaining notes are on the crystal's structure and ground state.", "Pr is calculated as trivalent, with its 4f electrons held in the core, so their moment and levels are left out. Its PAW file is pslibrary's, regenerated with an added f projector that was set by agreement with VASP.", "The ground state's values with spin–orbit coupling are our DFT code's without it, plus the changes that VASP finds in r²SCAN, since our DFT code can't add it with our PAW files that hold 4f electrons in the core."], "caution": "Some of these results are doubtful; see the notes after them.", "structure": {"cell": {"a": 4.608, "c": 7.397}, "sites": [["Li", "1a", 0, 0, 0], ["Li", "2d", "1/3", "2/3", 0.1442], ["Pr", "1b", 0, 0, 0.5], ["Sb", "2d", "1/3", "2/3", 0.7574]], "relaxed_in": "r²SCAN", "starting_structure": "a calculated one from the Materials Project"}, "values": {"plasma_frequency_eV": null, "rms_fermi_velocity_1e5_m_per_s": null, "resistivity_times_mean_free_path_1e-16_ohm_m2": null}, "ground_state": {"method": "r²SCAN", "program": "our DFT code", "energy_above_hull_meV_per_atom": 0, "magnetic_order_without_4f_moments": "none"}, "notes_on_the_results": {"notes": ["BoltzTraP2 interpolated the bands from 1320 irreducible k-points. The sums over the Fermi surface are at 300 K, without spin–orbit coupling. The plasma frequency is Drude's, unscreened. All electrons are taken to have one mean free path λ, which isn't calculated. Correlations that make electrons heavier are left out. The figures below failed a check, so they are only a guide, and aren't given as values.", "The plasma frequency is 0.27 eV in the ab plane and 0.41 along c, with a root mean square of 0.33. The root-mean-square velocity is 2.67 × 10⁵ m/s. On their own k-mesh, these sums have 0.013 states per eV and atom at the Fermi level.", "The resistivity times λ is 1700 × 10⁻¹⁶ Ω m² in the ab plane and 956 along c, with a harmonic mean of 1300. A product of over 999 isn't given as a value, since it is only rough, and the k-mesh's noise can make it far too low.", "With under 0.02 states per eV and atom at the Fermi level the sums are unsure, since the k-meshes may miss or misjudge such small pockets of carriers. The valence and conduction bands overlap by next to nothing, if at all, so the number of carriers depends strongly on the temperature.", "The remaining notes are on the crystal's structure and ground state.", "The ground state's bands, in r²SCAN, touch or overlap only slightly, and that functional can close a real gap."]}, "run_times": {"this_property": ["Our DFT code, r²SCAN single point with band energies, 2 runs (6 atoms, 450 k-points): 11 s (bands at 80 k-points) and 15 s (bands at 184 k-points) on 4 vCPUs (AMD EPYC).", "Our DFT code, r²SCAN single point with band energies, 5 runs (6 atoms, 450 k-points): from 7 s (bands at 320 k-points) to 18 s (bands at 1,320 k-points) on 16 vCPUs (AMD EPYC), summing to 50 s.", "BoltzTraP2, band interpolation and Boltzmann transport, 4 runs (6 atoms, 4 bands): from 3 s (80 irreducible k-points) to 11 s (1,320 irreducible k-points) on 4 vCPUs (AMD EPYC), summing to 22 s.", "Together these used 17 vCPU-minutes."]}}